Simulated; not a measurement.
{"formula": "Rb3Ag2MgBr9", "space_group": "P-3m1", "property": "optical response and colour of a metal", "method": {"name": "r²SCAN+rVV10", "program": "dft", "known_error": "In our tests on 21 metals, its reflectance near 633 nm missed the measured one by 4 percentage points in the median, but by 19 to 28 in copper, TiN and AuAl₂, and in an earlier test by 38 in VN."}, "notes": ["The spectrum is that of independent particles, without local fields or spin–orbit coupling. The free electrons' damping isn't calculated, but taken as 0.1 eV. The transitions between bands are smeared by 0.1 eV, and their lifetimes, which would smooth peaks and dips, are left out.", "A reflectance is a flat surface's at normal incidence, and the colour is that of its mirror reflection in daylight. They and ε are means over polarisations. The film is free-standing and has that mean ε, and the sunlight is AM1.5G. The sphere is far smaller than the wavelength, and a value for a range is a mean over photon energy. The dip is the lowest clear local minimum from 390 to 750 nm, and its place is only rough.", "The lowest plasmon is taken as the first energy at which ε₁ rises through zero with an ε₂ under 2, or under 5 if that zero is sharp. The strongest peak of energy loss can lie far higher."], "caution": "The crystal's structure or ground state is in some doubt; see the notes after the results.", "structure": {"cell": {"a": 7.524, "c": 9.25}, "sites": [["Rb", "1a", 0, 0, 0], ["Rb", "2d", "1/3", "2/3", 0.3398], ["Ag", "2d", "1/3", "2/3", 0.8353], ["Mg", "1b", 0, 0, 0.5], ["Br", "3e", 0.5, 0, 0], ["Br", "6i", 0.1647, 0.8353, 0.6656]], "relaxed_in": "r²SCAN+rVV10", "starting_structure": "a calculated one from the Alexandria database"}, "values": {"unscreened_plasma_energy_of_free_electrons_eV": 1.35, "least_unscreened_plasma_energy_over_polarisations_eV": 1.03, "polarisation_of_plasmon_and_onset": "across c", "lowest_plasmon_eV": 1.68, "interband_onset_eV": null, "width_of_clear_window_above_plasmon_eV": 0.12, "reflectance_percent": {"450 nm": 2, "550 nm": 5, "633 nm": 9, "650 nm": 8}, "permittivity_at_633_nm": {"ε1": 1.2, "ε2": 1.7}, "dip_in_reflectance": {"wavelength_nm": 480, "reflectance_percent": 1}, "interband_ε2": {"0.5 eV": 21, "0.75 eV": 11, "1 eV": 11, "1.25 eV": 3.1, "1.5 eV": 1.5, "2 eV": 1.8, "3 eV": 0.04, "5 eV": 0.61}, "colour_CIELAB": {"L*": 29, "a*": 14, "b*": 21, "C*": 25}, "sunlight_absorbed_by_an_opaque_piece_percent": 73, "daylight_through_a_10_nm_film_percent": 89, "width_of_hyperbolic_range_eV": 0.0, "absorption_of_a_small_sphere_in_water_um2_per_um3": {"400 to 700 nm": 7.2, "700 to 1350 nm": 26}, "mean_interband_ε2_from_800_to_2500_nm": 8.5}, "ground_state": {"method": "r²SCAN+rVV10", "program": "dft", "energy_above_hull_meV_per_atom": 38, "magnetic_order": "none"}, "notes_on_the_results": {"notes": ["The free electrons' plasma energy is 1.35 eV (1.5 across c and 1.0 along c). The plasmon is given for light polarised across c, where the crystal conducts best. That polarisation's ε₁ first rises through zero at 0.24 eV, but with an ε₂ of 42 that is too damped to count as a plasmon. The lowest zero that is sharp, or has little loss, is the plasmon at 1.68 eV. By axis, the lowest plasmons are: 1.68 eV (a zero at 0.24 eV is too damped) across c and 1.58 eV (a zero at 0.26 eV is too damped) along c.", "Up to 8 eV, the mean ε₂ of the transitions between bands has a local peak of 1.8 at 2.0 eV. For light polarised across c, the ε₂ of the transitions between bands is already over 1 at 0.3 eV, the lowest energy that is looked at, so no onset is given. But it falls under 1 higher up. Counting only energies below 5 eV, it stays there longest from 2.17 eV, and that stretch ends at 5.80 eV. It stays under 1 from the plasmon up to 1.80 eV, which is a clear window of 0.12 eV.", "At 633 nm, depending on the polarisation, it reflects 8% across c and 12% along c, a contrast of 4 points.", "Between 0.5 and 5 eV, a small sphere of it in water absorbs with its most prominent peak at 1.34 eV, where its cross-section for each volume is 50 μm² per μm³ and ε is −2.6 + 2.0i for the polarisation that absorbs most. The sphere's plasmon needs ε₁ near −3.5 and a small ε₂.", "From 0.39 eV to 0.96 eV, ε₁ is negative for one polarisation and positive for another, and that is the widest of several such stretches. But to count as hyperbolic it has to be larger in size than ε₂ in both, and no such range is 0.05 eV wide. Within that stretch it comes nearest at 0.72 eV, where ε is −9.9 + 14i across c and 13 + 6.7i along c.", "The remaining notes are on the crystal's structure and ground state.", "The ground state's Fermi level lies about 0.3 eV below a gap of about 2.6 eV, with 2 holes between them for every 15 atoms.", "By the formula's charges, there are holes on its Ag or its anions, which r²SCAN+rVV10 may spread too far. So the real crystal may have moments or a gap, as most other salts with such holes do in our calculations."]}, "run_times": {"this_property": ["r²SCAN+rVV10 single point with independent-particle optics (15 atoms, 144 k-points, 192 bands, k·p interpolation between the k-points): 62 s on 16 vCPUs (Intel Xeon)."]}}